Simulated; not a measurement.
{"material": "amorphous As₂₀Se₈₀", "family": "infrared chalcogenide glasses", "design": {"base": "Se", "second": "As", "second_percent": 20, "third": null, "third_percent": 0, "fourth": null, "fourth_percent": 0}, "nominal_atomic_percent": {"As": 20.0, "Se": 80.0}, "method": "One cell of this glass, which learned potentials quenched from the melt and DFT then relaxed. One cell's values scatter about the glass's. The melts were cooled under a load, which was chosen to bring six trial glasses near their measured densities. So fast a quench leaves more disorder than a real glass has, and the composition may really crystallise or unmix. VASP then calculated the cells in r²SCAN+rVV10 at one k-point, without spin. A cell counts as relaxed if no force is over 0.15 eV/Å. A learned potential proposes how the ions follow a strain or a field, and directions in which it slides are pinned. That can leave one cell's modulus a fifth too high. The moduli are Voigt's averages, an upper bound. Neighbours are counted within 0.4 Å of the sum of their covalent radii but not across four-membered rings, and their means are over the atoms. The mean bond length averages each kind of bond's median. The formation energy is from the elements' crystals and molecules, whose runs had their own cutoff and k-meshes, with no correction. The electrons' responses are plain r²SCAN's. The spectrum is of independent electrons on a finer mesh, with the empty bands raised by HSE06's shift. Tauc's line is fitted where α is 100,000 to 400,000 per cm. The index is at 1550 nm, from that spectrum alone. The index leaves out the defects' absorption, below the Tauc gap or under 0.25 eV in r²SCAN. A nearly gapless cell's index can be a fifth from the others'.", "check_against_measurements": {"summary": "Against measurements on chalcogenide films and glasses, this method's mean error, and its root-mean-square error in a change, were: density 3% low and 4% (32 cases, and 1 with no value); Young's modulus 14% low and 20% (32 cases); index 7% high and 11% (18 cases); dielectric constant κ 4% high and 24% (8 cases, and 2 with no value); Tauc gap 22% low and 29% (27 cases). Over amorphous materials of all sorts, they were 1% high and 2% for 50 bond lengths, and 1% high and 13% for 53 coordination numbers. Between like materials the Tauc gap did no better than predicting no change. There were too few cases to judge dielectric constant κ. No formation energy or thermal conductivity was compared.", "properties": {"density": {"bar": "met", "least_change_taken_as_resolved": "10%"}, "Young's modulus": {"bar": "missed, with an error in a change of 20%, against a bar of 13% and 44% for predicting no change", "least_change_taken_as_resolved": "22%"}, "refractive index": {"bar": "missed, with an error in a change of 11%, against a bar of 3.5% and 22% for predicting no change", "least_change_taken_as_resolved": "13%"}, "mean bond length": {"bar": "missed, with an error in a change of 2.7% among films, against a bar of 2% and 22% for predicting no change", "least_change_taken_as_resolved": "4%"}, "mean coordination number": {"bar": "missed, with an error in a change of 13% (15% among films), against a bar of 10% and 69% for predicting no change", "least_change_taken_as_resolved": "17%"}}, "failed": {"Tauc gap, between like materials": "an error in a change of 29%, against a bar of 9% and 24% for predicting no change"}}, "atoms_in_the_cell": {"As": 20, "Se": 80}, "density_g_per_cm3": 4.298, "youngs_modulus_gpa": 12.314, "mean_coordination": 2.2, "mean_bond_length_angstrom": 2.397, "formation_energy_ev_per_atom": 0.025, "static_dielectric_constant": 8.857, "refractive_index": 2.697, "tauc_gap_ev": 1.625, "bulk_modulus_gpa": 10.042, "shear_modulus_gpa": 4.752, "electronic_dielectric_constant": 7.099, "hse06_gap_between_levels_at_gamma_ev": 1.74, "failures": [], "structure_from_the_learned_potential": {"cubic_cell_side_angstrom": 14.413, "positions_angstrom": {"As": [[9.877, 2.043, 6.545], [11.249, 12.655, 6.273], [1.741, 6.634, 3.442], [6.137, 12.128, 2.008], [5.024, 4.24, 1.862], [3.241, 7.045, 9.315], [6.336, 5.434, 10.595], [7.576, 8.768, 8.423], [13.554, 10.846, 7.603], [1.817, 2.984, 2.192], [11.824, 9.621, 3.856], [4.826, 8.946, 2.864], [9.694, 7.774, 12.069], [11.636, 8.131, 0.654], [8.02, 9.337, 0.117], [6.182, 2.517, 6.013], [2.864, 0.801, 6.394], [7.794, 6.095, 1.834], [12.652, 12.895, 3.048], [14.175, 2.282, 12.942]], "Se": [[0.907, 9.823, 3.268], [13.849, 8.884, 4.945], [6.224, 5.406, 3.568], [9.875, 9.553, 9.142], [6.114, 5.597, 0.165], [3.55, 13.187, 7.486], [0.143, 12.543, 6.186], [9.304, 4.134, 1.819], [8.151, 2.48, 3.009], [1.696, 1.369, 10.372], [3.43, 7.955, 4.596], [14.179, 6.213, 8.272], [7.765, 11.069, 3.52], [3.808, 1.782, 11.412], [0.548, 9.16, 13.853], [2.376, 11.866, 5.948], [11.95, 13.757, 13.337], [9.204, 6.464, 7.614], [4.079, 11.252, 2.883], [14.221, 10.454, 1.278], [2.352, 4.324, 4.135], [13.582, 12.463, 9.383], [0.37, 4.552, 0.918], [6.455, 11.051, 10.45], [10.506, 4.228, 5.674], [6.401, 10.085, 5.137], [10.406, 10.485, 5.57], [3.054, 12.785, 11.45], [5.063, 7.013, 7.716], [2.888, 6.429, 1.317], [11.086, 11.989, 1.367], [13.488, 12.008, 12.889], [8.916, 0.457, 14.198], [11.099, 14.139, 4.397], [6.361, 10.83, 8.064], [7.683, 14.0, 12.344], [6.21, 10.946, 14.311], [11.052, 7.864, 7.97], [9.85, 10.258, 13.367], [7.835, 2.347, 7.787], [6.698, 3.136, 11.263], [13.549, 0.302, 1.721], [3.487, 2.038, 13.717], [9.122, 0.279, 10.615], [10.708, 7.464, 3.82], [13.089, 1.195, 7.649], [2.198, 13.052, 13.67], [13.229, 7.581, 13.381], [12.552, 11.053, 10.998], [0.314, 1.516, 3.434], [3.914, 14.291, 0.218], [6.284, 2.125, 1.659], [0.977, 3.492, 9.75], [4.094, 0.636, 4.301], [0.041, 8.176, 9.55], [9.061, 13.09, 7.244], [7.934, 8.111, 6.141], [10.305, 6.439, 14.025], [4.3, 2.305, 7.578], [8.217, 3.491, 13.018], [2.02, 5.947, 7.527], [12.452, 3.323, 4.673], [13.883, 3.119, 6.549], [6.233, 0.27, 5.179], [1.149, 9.614, 8.064], [4.934, 9.534, 11.349], [9.131, 13.309, 1.515], [9.665, 12.679, 9.493], [7.343, 7.903, 12.629], [6.331, 5.083, 8.175], [13.86, 4.144, 11.481], [9.681, 5.593, 10.56], [11.122, 2.018, 8.63], [12.876, 3.36, 0.267], [10.232, 3.707, 11.812], [12.443, 1.057, 11.81], [2.833, 10.58, 10.835], [3.391, 8.648, 0.905], [12.358, 6.555, 2.415], [3.907, 5.332, 10.845]]}}, "structure_relaxed_by_dft": {"cubic_cell_side_angstrom": 14.454, "positions_angstrom": {"As": [[9.688, 2.564, 6.444], [11.137, 12.981, 6.248], [2.142, 6.549, 2.484], [5.905, 12.109, 2.321], [5.613, 4.386, 2.814], [2.985, 7.123, 9.143], [6.169, 5.868, 10.463], [7.518, 8.894, 8.506], [13.662, 10.633, 7.565], [1.074, 3.058, 1.885], [12.171, 10.038, 3.995], [5.19, 8.629, 2.597], [9.183, 7.957, 12.286], [11.672, 8.239, 0.569], [7.741, 9.48, 0.23], [6.095, 2.375, 6.345], [3.001, 0.642, 6.512], [8.762, 5.673, 2.936], [12.459, 13.287, 2.844], [14.385, 2.434, 12.392]], "Se": [[1.042, 9.906, 3.245], [14.096, 8.817, 4.825], [7.295, 4.643, 4.544], [9.823, 9.534, 9.278], [6.852, 5.937, 1.43], [3.294, 12.886, 7.387], [14.305, 12.519, 6.118], [9.908, 3.731, 1.935], [8.533, 1.991, 2.711], [2.104, 0.936, 10.573], [3.924, 7.189, 4.026], [13.944, 6.445, 8.06], [7.753, 11.267, 3.702], [3.896, 1.917, 11.848], [0.735, 8.571, 14.09], [2.082, 11.929, 5.624], [12.112, 13.941, 12.929], [9.587, 5.763, 9.388], [4.091, 10.784, 3.134], [0.083, 10.284, 1.118], [1.881, 4.44, 3.686], [13.509, 12.316, 9.27], [14.401, 4.828, 0.622], [6.146, 11.064, 10.586], [10.327, 4.879, 6.019], [6.426, 9.879, 5.182], [10.737, 10.602, 5.816], [3.229, 12.93, 12.259], [4.907, 7.244, 7.672], [3.519, 5.993, 0.572], [11.278, 12.04, 1.078], [13.766, 12.254, 12.748], [8.622, 0.25, 14.215], [10.57, 14.035, 4.147], [6.24, 10.893, 8.217], [7.529, 14.153, 12.21], [5.983, 11.106, 0.077], [10.553, 7.54, 8.234], [9.437, 10.229, 13.081], [7.847, 2.645, 7.998], [6.564, 3.701, 11.481], [12.757, 0.806, 1.487], [3.185, 2.047, 14.059], [9.061, 0.304, 10.546], [10.763, 8.087, 3.677], [13.034, 1.444, 7.216], [2.51, 12.879, 0.119], [13.155, 7.627, 13.224], [12.83, 10.924, 11.095], [13.825, 1.996, 3.252], [4.04, 0.093, 0.682], [6.453, 2.338, 1.699], [1.72, 2.859, 9.289], [4.364, 0.591, 4.47], [14.405, 8.257, 9.482], [8.911, 13.067, 7.224], [7.923, 8.354, 6.159], [9.944, 6.756, 14.323], [4.557, 1.594, 8.064], [8.281, 4.093, 13.019], [1.734, 5.721, 7.577], [12.058, 3.882, 4.683], [13.752, 3.494, 6.325], [6.502, 0.218, 5.336], [1.342, 9.643, 8.153], [4.416, 9.668, 11.293], [9.059, 12.752, 1.05], [9.635, 12.735, 9.445], [6.856, 7.998, 12.955], [6.202, 5.307, 8.073], [14.363, 3.92, 10.51], [11.247, 5.313, 11.069], [11.096, 2.076, 8.37], [12.808, 3.671, 13.812], [10.192, 3.376, 11.817], [12.752, 1.041, 11.283], [2.511, 11.109, 11.072], [3.965, 8.298, 0.451], [12.268, 6.769, 2.416], [3.805, 5.639, 10.84]]}}, "run_times": ["melt and quench on a learned NEP in LAMMPS, and an anneal on PET-MAD-S 1.6, 6 runs (100 atoms): 1,060 to 1,112 s each on 4 vCPUs (AMD EPYC).", "r²SCAN+rVV10 relaxation in VASP, 6 runs (100 atoms): 702 to 1,807 s each on 16 vCPUs (AMD EPYC).", "r²SCAN response to a field in VASP, 4 runs (100 atoms): 1,516 to 2,771 s each on 16 vCPUs (AMD EPYC).", "r²SCAN+rVV10 force constants in VASP, 4 runs (100 atoms): 641 to 797 s each on 16 vCPUs (AMD EPYC, Intel Xeon).", "r²SCAN+rVV10 elastic constants in VASP, 6 runs (100 atoms): 670 to 1,295 s each on 16 vCPUs (AMD EPYC, Intel Xeon).", "HSE06 levels in VASP, 4 runs (100 atoms): 217 to 262 s each on 16 vCPUs (AMD EPYC).", "r²SCAN optical spectrum in VASP, 4 runs (100 atoms): 428 to 888 s each on 16 vCPUs (AMD EPYC)."]}